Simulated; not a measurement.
{"formula": "YZrGa6", "space_group": "P4/mmm", "property": "orbital make-up of the electronic states", "method": {"name": "r²SCAN, with Löwdin's projections of the states", "program": "our DFT code", "known_error": "In our tests on 61 crystals, our DFT code and VASP agreed within 0.05 eV on a centre and 1 point on a share nine times in ten, but another choice of orbitals often changes a share by 10 to 60% of itself, and typically moves a centre by 0.1 eV, or by 0.3 for an early metal's d and 0.7 for a metal's p."}, "notes": ["Our DFT code projects the states on free atoms' orbitals, made orthogonal by Löwdin's method, and our own script averages over energy, so counts and shares are approximate.", "A shell's centre is the mean energy of the middle 80% of its filled states, over all its element's atoms, and its marks are the means around their 10% and 90% points. Its count includes its share of the bonds, so a formally empty shell has one too.", "Energies are from the Fermi level, and states are counted down to −17 eV. A shell may have gaps between its marks, so its centre is a mean and needn't be a level. Weight in a distant band can pull a mark far out, and the centre too.", "Densities of states are of both spins, and are converged to about 5%, except beside narrow peaks and in dips. Those at the Fermi level are averaged over about 0.1 eV, so beside a steep edge they take in its tail.", "The rest of the states lies in shells that aren't named, such as most elements' outer s, or in no orbital, as between the atoms. Most metals' empty p shells aren't projected on, so their neighbours' counts and shares take in part of that weight.", "The d shell of Y is wide enough to take in part of the neighbours' states, so its weight in the filled states and at the Fermi level can be too high."], "values": {"filled_shells": {"Y 4d": {"electrons_per_atom": 2.5, "centre_eV": -2.94, "lower_mark_eV": -7.0, "upper_mark_eV": -0.7}, "Zr 4d": {"electrons_per_atom": 3.3, "centre_eV": -2.73, "lower_mark_eV": -6.6, "upper_mark_eV": -0.6}, "Ga 4s": {"electrons_per_atom": 1.1, "centre_eV": -6.43, "lower_mark_eV": -9.8, "upper_mark_eV": -2.1}, "Ga 4p": {"electrons_per_atom": 1.9, "centre_eV": -3.74, "lower_mark_eV": -8.5, "upper_mark_eV": -1.0}}, "states_at_the_fermi_level_per_eV_per_atom": 0.27, "mean_states_per_eV_per_atom_in_ranges_from_the_fermi_level": {"−1.5 to 0 eV": 0.32, "−0.3 to 0 eV": 0.3, "0 to 0.3 eV": 0.34, "0 to 1.5 eV": 0.41}, "shares_at_the_fermi_level_percent": {"Ga 4p": 45, "Ga 4s": 20, "Zr 4d": 19, "Y 4d": 13, "the rest": 4}, "states_at_the_fermi_level_per_eV_per_atom_of_its_element": {"Y 4d": 0.27, "Zr 4d": 0.42, "Ga 4s": 0.072, "Ga 4p": 0.16}}, "structure": {"cell": {"a": 4.162, "c": 8.338}, "sites": [["Y", "1a", 0, 0, 0], ["Zr", "1b", 0, 0, 0.5], ["Ga", "1c", 0.5, 0.5, 0], ["Ga", "1d", 0.5, 0.5, 0.5], ["Ga", "4i", 0, 0.5, 0.2568]], "relaxed_in": "r²SCAN", "starting_structure": "a calculated one from the Alexandria database"}, "ground_state": {"method": "r²SCAN", "program": "our DFT code", "energy_above_hull_meV_per_atom": 41, "magnetic_order": "none"}, "notes_on_the_results": {"notes": ["Within 1.5 eV of the Fermi level the density of states, per eV and atom and averaged over about 0.1 eV, is highest (0.55) at the upper end of that range. Within 1.5 eV of the Fermi level it is lowest (0.25) at −0.05 eV."]}, "run_times": {"this_property": ["Our DFT code, r²SCAN single point with density of states (8 atoms, 405 k-points, 2,048-point k-mesh for the density of states): 13 s on 16 vCPUs (AMD EPYC)."]}}